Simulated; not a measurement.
{"formula": "C10H18I2O4Sn", "space_group": "C2/c", "property": "Bader charges", "method": {"name": "r²SCAN+rVV10, with Bader's analysis of the density", "program": "our DFT code", "known_error": "In our tests on over 100 crystals, our DFT code's and VASP's mean charges of an element differed by 0.01 e in the median, and by about 0.3 e at most, in perchlorates, where our DFT code's match a calculation with all the electrons."}, "notes": ["Sites are numbered by element in the order of the structure's list, and are given only where an element's atoms differ by 0.05 e or more.", "A Bader charge is not an oxidation state: in a salt it's usually smaller, and in an alloy it also counts how the atoms share the space.", "Our own script averages the atoms' charges, and gives any maximum of the density on a bond between two like atoms of a non-metal or metalloid to those atoms.", "The values leave out spin–orbit coupling.", "The remaining notes are on the crystal's structure and ground state.", "In a crystal of molecules, the gap in r²SCAN+rVV10 was typically 35 to 45% narrower than by G₀W₀ in our tests.", "With spin–orbit coupling a gap in r²SCAN+rVV10 is usually too narrow, so it needn't be nearer the real one than the gap without."], "structure": {"cell": {"a": 20.753, "b": 9.075, "c": 9.516, "beta": 115.86}, "sites": [["Sn", "4e", 0, 0.2061, 0.25], ["H", "8f", 0.0165, 0.1507, 0.5413], ["H", "8f", 0.0511, 0.3264, 0.5301], ["H", "8f", 0.0582, 0.3892, 0.9395], ["H", "8f", 0.1035, 0.237, 0.0516], ["H", "8f", 0.1435, 0.337, 0.8333], ["H", "8f", 0.2022, 0.2338, 0.6743], ["H", "8f", 0.2139, 0.4679, 0.9188], ["H", "8f", 0.2267, 0.1367, 0.2401], ["H", "8f", 0.2394, 0.2765, 0.1247], ["C", "8f", 0.0049, 0.2535, 0.4758], ["C", "8f", 0.0643, 0.3229, 0.0407], ["C", "8f", 0.0987, 0.4173, 0.1836], ["C", "8f", 0.1849, 0.3985, 0.8166], ["C", "8f", 0.2331, 0.2994, 0.7784], ["O", "8f", 0.082, 0.4128, 0.2928], ["O", "8f", 0.149, 0.4959, 0.6822], ["I", "8f", 0.119, 0.0111, 0.3565]], "relaxed_in": "r²SCAN+rVV10", "starting_structure": "a measured one from the Crystallography Open Database"}, "values": {"mean_charges_e": {"Sn": 1.66, "H": 0.05, "C": 0.33, "O": -1.2, "I": -0.54}, "charges_of_unlike_sites_e": {"H1": 0.07, "H2": 0.04, "H3": 0.08, "H4": 0.08, "H5": 0.05, "H6": 0.04, "H7": 0.06, "H8": 0.04, "H9": 0.02, "C1": -0.36, "C2": -0.01, "C3": 1.62, "C4": 0.4, "C5": -0.02, "O1": -1.25, "O2": -1.15}, "mean_basin_volumes_Å3": {"Sn": 15.7, "H": 6.8, "C": 8.7, "O": 15.6, "I": 52.3}}, "ground_state": {"method": "r²SCAN+rVV10", "program": "our DFT code", "energy_above_hull_meV_per_atom": 130, "magnetic_order": "none"}, "notes_on_the_results": {"notes": ["The basins leave out 3% of the cell, where the density is under 0.001 electrons per bohr³."]}, "run_times": {"this_property": ["Our DFT code, r²SCAN+rVV10 single point with Bader charges (70 atoms, 48 k-points): 38 s on 16 vCPUs (AMD EPYC)."]}}